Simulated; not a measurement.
{"material": "amorphous In₇₁Hf₂₉ oxide", "family": "amorphous oxide semiconductors", "design": {"base": "In", "second": "Hf", "second_percent": 29, "third": null, "third_percent": 0, "fourth": null, "fourth_percent": 0}, "nominal_atomic_percent": {"Hf": 10.96, "In": 26.84, "O": 62.19}, "method": "One cell of this glass, which learned potentials quenched from the melt and DFT then relaxed. One cell's values scatter about the glass's. Springs kept the hot anions from pairing. So fast a quench leaves more disorder than a real glass has, and the composition may really crystallise or unmix. VASP then calculated the cells in r²SCAN+rVV10 at one k-point, without spin. A cell counts as relaxed if no force is over 0.15 eV/Å. A learned potential proposes how the ions follow a strain or a field, and directions in which it slides are pinned. That can leave one cell's modulus a fifth too high. The moduli are Voigt's averages, an upper bound. Neighbours are counted within 1.32 times the cation's usual distance to its three nearest anions, and their means are over the cations. The mean bond length averages each kind of bond's median. The formation energy is from the elements' crystals and molecules, whose runs had their own cutoff and k-meshes, with no correction. The electrons' responses are plain r²SCAN's. ε∞ is from our DFT code, by perturbation theory on a 3×3×3 mesh, with the cells as VASP had relaxed them. The ions' part of κ is VASP's, with Born charges from a finite field at one k-point. The spectrum is VASP's, of independent electrons on a 3×3×3 mesh, with the empty bands raised by HSE06's shift. Tauc's line is fitted where α is 30,000 to 200,000 per cm, and no gap is given where it ends well below the cells' lowest transitions. The index is at 633 nm, from our DFT code's ε∞, with that spectrum's dispersion.", "check_against_measurements": {"summary": "Against measurements on dense films and bulk glasses of oxides and oxynitrides, this method's mean error, and its root-mean-square error in a change, were: density 1% low and 5% (45 cases); Young's modulus 18% low and 21% (29 cases); index 1% high and 3% (34 cases); dielectric constant κ 3% low and 37% (76 cases); Tauc gap 13% low and 23% (31 cases, and 1 with no value). Over amorphous materials of all sorts, they were 1% high and 2% for 50 bond lengths, and 1% high and 13% for 53 coordination numbers. No formation energy or thermal conductivity was compared. Those cases had ε∞ from VASP's finite field at one k-point, so the index and κ with our DFT code's ε∞ haven't been compared with measurements.", "properties": {"density": {"bar": "met", "least_change_taken_as_resolved": "12%"}, "Young's modulus": {"bar": "missed, with an error in a change of 21% (23% among films), against a bar of 11% and 64% for predicting no change", "least_change_taken_as_resolved": "26%"}, "refractive index": {"bar": "missed, with an error in a change of 4.1% among films, against a bar of 3.5% and 19% for predicting no change", "least_change_taken_as_resolved": "7%"}, "dielectric constant κ": {"bar": "missed, with an error in a change of 37% (45% among films), against a bar of 15% and 90% for predicting no change", "least_change_taken_as_resolved": "57%"}, "mean bond length": {"bar": "missed, with an error in a change of 2.7% among films, against a bar of 2% and 22% for predicting no change", "least_change_taken_as_resolved": "4%"}, "mean coordination number": {"bar": "missed, with an error in a change of 13% (15% among films), against a bar of 10% and 69% for predicting no change", "least_change_taken_as_resolved": "17%"}}}, "atoms_in_the_cell": {"Hf": 11, "In": 26, "O": 61}, "density_g_per_cm3": 7.775, "youngs_modulus_gpa": 120.154, "mean_coordination": 5.865, "mean_bond_length_angstrom": 2.146, "formation_energy_ev_per_atom": -2.412, "static_dielectric_constant": 17.584, "refractive_index": 2.147, "bulk_modulus_gpa": 114.444, "shear_modulus_gpa": 45.341, "electronic_dielectric_constant": 4.421, "hse06_gap_between_levels_at_gamma_ev": 3.057, "failures": [], "structure_from_the_learned_potential": {"cubic_cell_side_angstrom": 10.84, "positions_angstrom": {"Hf": [[4.474, 3.932, 6.644], [8.84, 10.045, 0.789], [2.345, 3.413, 3.814], [4.24, 9.403, 10.527], [8.813, 8.348, 8.734], [5.823, 5.656, 3.915], [7.268, 5.0, 9.081], [3.891, 6.148, 9.613], [9.022, 2.177, 9.403], [0.489, 8.449, 5.81], [9.597, 4.652, 4.367]], "In": [[6.813, 6.909, 0.818], [0.31, 2.093, 6.043], [5.457, 1.812, 4.03], [5.756, 0.424, 7.585], [3.069, 6.419, 5.045], [8.623, 10.816, 6.541], [5.913, 1.444, 0.079], [2.896, 8.702, 7.907], [0.817, 0.256, 8.693], [7.496, 3.114, 6.184], [10.372, 5.32, 10.533], [0.039, 7.337, 2.555], [3.02, 0.073, 5.667], [5.957, 9.11, 3.411], [1.035, 8.636, 10.731], [7.775, 3.784, 1.406], [0.391, 2.243, 1.246], [4.058, 3.889, 1.406], [6.004, 7.944, 7.005], [10.52, 5.298, 7.512], [0.194, 10.496, 3.325], [3.265, 7.086, 2.006], [3.326, 0.118, 2.311], [8.281, 1.18, 3.313], [8.432, 7.408, 4.53], [2.293, 3.04, 9.266]], "O": [[1.995, 1.612, 4.794], [8.564, 3.295, 3.363], [7.288, 9.657, 7.764], [9.888, 0.657, 4.9], [4.941, 7.795, 0.693], [9.423, 6.028, 2.969], [9.986, 1.163, 7.738], [7.191, 1.187, 5.117], [2.385, 7.498, 9.556], [4.54, 7.456, 3.693], [9.088, 4.134, 8.718], [6.966, 7.252, 2.898], [4.577, 10.658, 3.993], [9.725, 8.976, 6.941], [7.652, 10.052, 2.466], [10.561, 9.186, 1.58], [6.045, 4.861, 2.014], [7.139, 3.102, 10.211], [4.402, 9.74, 6.748], [10.335, 6.362, 5.711], [6.598, 2.0, 2.078], [9.661, 3.392, 0.465], [1.85, 1.871, 7.595], [3.829, 2.248, 2.854], [0.925, 4.621, 9.065], [7.952, 8.486, 10.666], [7.648, 5.479, 4.95], [10.085, 8.605, 4.153], [7.499, 6.843, 8.108], [1.436, 9.949, 7.015], [4.961, 6.095, 5.998], [1.463, 0.672, 2.046], [10.089, 6.837, 8.908], [4.754, 7.96, 8.757], [5.753, 5.68, 10.136], [2.773, 4.345, 5.644], [6.945, 8.658, 5.257], [3.661, 4.555, 8.403], [9.545, 3.614, 6.223], [7.536, 1.625, 7.747], [9.755, 0.829, 1.95], [2.012, 7.326, 6.561], [4.977, 10.594, 1.153], [0.621, 6.725, 0.703], [3.258, 5.592, 0.545], [5.218, 0.065, 9.507], [1.677, 9.588, 4.505], [6.315, 4.161, 7.547], [3.902, 2.558, 10.65], [5.766, 3.714, 4.891], [1.77, 6.831, 3.491], [1.755, 3.656, 1.886], [4.618, 1.85, 6.429], [3.815, 4.963, 3.357], [2.721, 9.017, 1.256], [8.152, 0.706, 10.5], [0.423, 3.597, 4.318], [0.37, 1.836, 10.014], [10.246, 9.656, 9.758], [8.26, 5.581, 0.136], [2.458, 10.092, 9.649]]}}, "structure_relaxed_by_dft": {"cubic_cell_side_angstrom": 10.816, "positions_angstrom": {"Hf": [[4.46, 3.912, 6.642], [8.819, 10.026, 0.792], [2.335, 3.414, 3.785], [4.227, 9.361, 10.499], [8.789, 8.346, 8.72], [5.801, 5.647, 3.916], [7.258, 4.997, 9.06], [3.883, 6.135, 9.61], [8.996, 2.176, 9.371], [0.487, 8.426, 5.787], [9.573, 4.663, 4.347]], "In": [[6.795, 6.886, 0.83], [0.313, 2.102, 6.023], [5.445, 1.808, 4.021], [5.752, 0.423, 7.577], [3.053, 6.4, 5.053], [8.608, 10.795, 6.512], [5.917, 1.419, 0.086], [2.891, 8.683, 7.886], [0.814, 0.257, 8.667], [7.491, 3.122, 6.169], [10.352, 5.308, 10.513], [0.031, 7.33, 2.549], [3.018, 0.092, 5.664], [5.931, 9.097, 3.404], [1.033, 8.616, 10.711], [7.76, 3.777, 1.404], [0.388, 2.242, 1.234], [4.075, 3.867, 1.389], [5.985, 7.938, 6.997], [10.516, 5.301, 7.486], [0.216, 10.485, 3.31], [3.238, 7.049, 2.018], [3.324, 0.111, 2.303], [8.27, 1.176, 3.312], [8.408, 7.403, 4.538], [2.284, 3.037, 9.249]], "O": [[1.976, 1.601, 4.751], [8.544, 3.283, 3.363], [7.282, 9.641, 7.766], [9.879, 0.664, 4.878], [4.906, 7.736, 0.677], [9.377, 6.022, 2.933], [9.963, 1.165, 7.707], [7.176, 1.176, 5.121], [2.386, 7.493, 9.543], [4.52, 7.449, 3.7], [9.082, 4.135, 8.702], [6.94, 7.229, 2.911], [4.561, 10.643, 4.002], [9.699, 8.955, 6.915], [7.643, 10.021, 2.478], [10.537, 9.17, 1.566], [6.031, 4.85, 2.01], [7.128, 3.094, 10.187], [4.398, 9.712, 6.738], [10.309, 6.367, 5.681], [6.581, 1.988, 2.082], [9.631, 3.379, 0.457], [1.856, 1.87, 7.564], [3.818, 2.242, 2.839], [0.943, 4.629, 9.042], [7.925, 8.471, 10.648], [7.631, 5.459, 4.953], [10.058, 8.602, 4.14], [7.484, 6.832, 8.086], [1.43, 9.929, 6.989], [4.95, 6.065, 5.983], [1.467, 0.662, 1.997], [10.073, 6.834, 8.884], [4.748, 7.946, 8.755], [5.74, 5.651, 10.118], [2.762, 4.318, 5.63], [6.926, 8.658, 5.257], [3.66, 4.539, 8.392], [9.536, 3.631, 6.207], [7.521, 1.641, 7.748], [9.736, 0.83, 1.936], [1.986, 7.288, 6.573], [4.992, 10.532, 1.169], [0.628, 6.707, 0.708], [3.238, 5.558, 0.545], [5.214, 0.041, 9.493], [1.689, 9.557, 4.49], [6.296, 4.149, 7.533], [3.914, 2.537, 10.608], [5.745, 3.705, 4.881], [1.739, 6.791, 3.509], [1.751, 3.659, 1.86], [4.597, 1.833, 6.418], [3.807, 4.962, 3.343], [2.713, 8.988, 1.264], [8.128, 0.704, 10.477], [0.418, 3.596, 4.294], [0.359, 1.848, 9.972], [10.21, 9.646, 9.736], [8.246, 5.575, 0.13], [2.453, 10.076, 9.627]]}}, "run_times": ["r²SCAN response to a field in our DFT code, 4 runs (98 to 103 atoms): 32 to 38 s each on one H100."]}